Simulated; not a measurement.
{"formula": "CrFeNi2", "space_group": "I-4m2", "property": "magnetic ground state among collinear orders", "method": {"name": "r²SCAN", "program": "dft", "known_error": "On metals of V to Ni other than oxides and halides in our tests, it told rightly whether a magnet has a net moment or is an antiferromagnet in 82 of 96, made strong magnets' net moments 14% too large on average, and gave moments to 13 of 22 that have no magnetic order. Its competing phases and elements may have used any of our builds. Put on one zero, their energies agreed within 0.13 meV per atom in nine of ten, but about one magnetic run in fifty ended in another state."}, "notes": ["The moments are spins alone, and a site's is that within a sphere whose radius is about 0.4 of its atom's shortest bond.", "A label such as Ni1 counts that element's sites, in the structure's order.", "Moments that are too large can reverse the polarisation's sign, as they do in iron.", "r²SCAN puts the magnetic metals Cr, Fe and Co too low in energy beside many of their compounds, so one that has been made can seem unstable, most of all where that element is among its competing phases.", "In our tests r²SCAN made most magnetic metals' net moments too large, a few by over half. A weak moment can be several times too large, and even a large one may not be real."], "caution": "Some of these results are doubtful; see the notes after them.", "values": {"magnetic_order": "ferrimagnetic", "kind_of_order_is_decided_in_this_method": true, "net_moment_μB_per_formula_unit": 0.38, "magnetisation_T": 0.097, "site_moments_μB": {"Cr": -2.72, "Fe": 2.93, "Ni1": 0.31, "Ni2": 0.21}, "spin_polarisation_at_fermi_level_percent": -53, "list_of_orders": [{"order": "the ground state's order (spins opposed in all of the Cr–Fe pairs at 2.53 Å and none of the Cr–Cr pairs at 3.56 Å)", "energy_meV_per_magnetic_atom": -358}, {"order": "spins opposed in 3/4 of the Cr–Fe pairs at 2.53 Å and half of the Cr–Cr pairs at 3.56 Å", "energy_meV_per_magnetic_atom": -187}, {"order": "spins opposed in half of the Cr–Fe pairs at 2.53 Å and none of the Cr–Cr pairs at 3.56 Å", "energy_meV_per_magnetic_atom": -178}, {"order": "parallel spins", "energy_meV_per_magnetic_atom": 0}]}, "structure": {"cell": {"a": 3.562, "c": 7.207}, "sites": [["Cr", "2a", 0, 0, 0], ["Fe", "2c", 0, 0.5, 0.25], ["Ni", "2b", 0, 0, 0.5], ["Ni", "2d", 0, 0.5, 0.75]], "relaxed_in": "r²SCAN", "starting_structure": "a calculated one from the Alexandria database"}, "ground_state": {"method": "r²SCAN", "program": "dft", "energy_above_hull_meV_per_atom": 103}, "notes_on_the_results": {"notes": ["By their coarse meshes of k-points, the list's energies can be several meV off.", "The polarisation is averaged over about 0.1 eV, and is negative since it favours the minority spin.", "Spins are opposed in all of the Cr–Fe pairs at 2.53 Å and in none of the Cr–Cr pairs at 3.56 Å.", "This is the lowest state found from 17 collinear starts. The list's distances and energies, per Cr or Fe atom, are from rougher runs with fewer k-points, on one structure close to the final one. With the two compared states relaxed and with the full k-points, this state lies 341 meV per Cr or Fe atom below parallel spins. The list leaves out further states, from −103 up."]}}